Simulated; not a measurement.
{"formula": "CrFeNi2", "space_group": "I4/mmm", "property": "magnetocrystalline anisotropy and orbital moments", "method": {"name": "r²SCAN with spin–orbit coupling, in the projected form, by second variation, summed by tetrahedra", "program": "dft", "known_error": "On 20 ferromagnetic metals in our tests, given their measured structures and orders, it had the measured easy direction for 16 and the anisotropy constant within a factor of two for 10, but another order can reverse its sign. r²SCAN has no unique form for spins that can tilt. On 60 random magnets with small cells, in the DFT code but with smearing, older PAW data and coarser k-meshes, the spin–orbit part in its multicollinear form, which we trust less, differed from the projected form's by a median of 21%, and had the other sign for 6. In the projected form, second variation came within 10% of self-consistent runs for 56 of the 58 of those that had both."}, "notes": ["In the calculated order, spins are opposed in all of the Cr–Fe pairs at 2.53 Å and in none at 3.56 Å. The real crystal's pattern can be another.", "The anisotropy is for 0 K, and includes the dipolar energy. We haven't tested the orbital moments against measurements.", "The remaining notes are on the crystal's structure and ground state.", "r²SCAN puts the magnetic metals Cr, Fe and Co too low in energy beside many of their compounds, so one that has been made can seem unstable, most of all where that element is among its competing phases.", "r²SCAN can give a metal moments that are too large, or that the real one lacks, and can choose the wrong order."], "structure": {"cell": {"a": 3.582, "c": 7.118}, "sites": [["Cr", "2a", 0, 0, 0], ["Fe", "2b", 0, 0, 0.5], ["Ni", "4d", 0, 0.5, 0.25]], "relaxed_in": "r²SCAN", "starting_structure": "a calculated one from the Alexandria database"}, "values": {"anisotropy_constant_MJ_per_m3": 0.21, "anisotropy_energy_meV_per_magnetic_atom": 0.03, "easy_axis": "c", "direction_is_clear_of_the_k_point_error": true, "orbital_moments_μB": {"spins along c": {"Cr": -0.007, "Fe": 0.054}, "spins along a": {"Cr": -0.001, "Fe": 0.048}}}, "ground_state": {"method": "r²SCAN", "program": "dft", "energy_above_hull_meV_per_atom": 90, "magnetic_order": "antiferromagnetic"}, "notes_on_the_results": {"notes": ["Spin–orbit coupling is added to the collinear state by second variation. In r²SCAN the spin moments within atomic spheres are Cr ±2.73, Fe ±3.01 μB. The magnetic atoms are taken to be those of Cr and Fe.", "The easy axis is c. Spins at right angles to it, along a, cost 0.0297 meV per magnetic atom more, so K = 0.209 MJ/m³, to within about 0.012 from the k-points and how they are summed.", "In meV per magnetic atom, the energy along a less that along c is made of −0.036 from spin–orbit coupling in second variation with smearing, −0.003 from removing the smearing and +0.069 from the dipolar fields between the atoms (without a sample's shape). Half the change in each element's spin–orbit energy is Cr −0.059, Fe +0.015, Ni +0.010. That splits what two elements cause together equally between them, and would add up to the first part if second order were exact.", "Orbital moments are means over a site's atoms, projected on orthogonalised (Löwdin) atomic orbitals, in second variation, and positive where parallel to the atom's spin.", "The dipolar part is summed over the spin density of the run without spin–orbit coupling. It leaves out each atom's field on itself, taking an atom to be all the points that lie nearest to it.", "In its projected form, r²SCAN sees the spin density only along the direction that is being tested, so a tilt of the spins away from that direction has no exchange field.", "The finest k-mesh has 3,456 points. The directions' energies are summed on it by tetrahedra, which have no smearing but converge more slowly with the k-mesh. The density, the spin and orbital moments and the elements' shares have a Gaussian smearing of 0.1 eV. The PAW data and the cutoff, of 561 eV, are the defaults of the DFT code."]}, "run_times": {"this_property": ["r²SCAN single point (8 atoms, 432 k-points, spin-polarised): 37 s on 4 vCPUs (Intel Xeon).", "NumPy and SciPy, dipolar sum over the spin density: 7 s on 4 vCPUs (Intel Xeon).", "r²SCAN single point with force-theorem magnetic anisotropy, continued from the converged state (8 atoms, 432 k-points, 3,456-point k-mesh for the non-self-consistent bands, spin-polarised): 6.1 min on 4 vCPUs (Intel Xeon).", "Together these used 27 vCPU-minutes."]}}